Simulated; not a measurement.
{"formula": "ScRhAl", "space_group": "Imma", "property": "electric field gradients and quadrupole couplings", "method": {"name": "r²SCAN", "program": "dft", "known_error": "In our tests on 74 crystals, 83 quadrupole couplings of various elements lay typically 10% from the measured ones, and within 25% four times in five, though small ones can be far off."}, "notes": ["The gradients are for atoms at rest. Vzz is the tensor's principal value of largest size. A coupling is the size of eQVzz/h, for the isotope's tabulated quadrupole moment Q (Stone, IAEA, INDC(NDS)-0833, 2021)."], "caution": "Some of these results are doubtful; see the notes after them.", "structure": {"cell": {"a": 5.222, "b": 5.501, "c": 6.905}, "sites": [["Sc", "4e", 0, 0.25, 0.6356], ["Rh", "4a", 0, 0, 0], ["Al", "4c", 0.25, 0.25, 0.25]], "relaxed_in": "r²SCAN", "starting_structure": "a calculated one from the Alexandria database"}, "values": {"sites": {"Sc": {"Vzz_1e21_V_per_m2": -0.53, "asymmetry": 0.98, "isotope": "45Sc", "quadrupole_coupling_size_MHz": 2.8, "highest_NQR_line_MHz": 0.538}, "Rh": {"Vzz_1e21_V_per_m2": -10.1, "asymmetry": 0.73}, "Al": {"Vzz_1e21_V_per_m2": -1.73, "asymmetry": 0.57, "Vzz_axis": "at 33° to its shortest bond (to Rh)", "isotope": "27Al", "quadrupole_coupling_size_MHz": 6.15, "highest_NQR_line_MHz": 1.75}}}, "ground_state": {"method": "r²SCAN", "program": "dft", "energy_above_hull_meV_per_atom": 72, "magnetic_order": "none"}, "notes_on_the_results": {"notes": ["By Löwdin's projections, Al's p orbital along the axis of Vzz holds 0.85 electrons, and the two across it 0.85 each on average. These counts move charge from anions to cations, so they compare only between sites with like neighbours, and to about 0.03 electron. In our tests an imbalance of under 0.2 electron followed the gradient poorly.", "At Sc and Rh, a coarser mesh of k-points may change the gradient by up to a quarter, or by 0.04 × 10²¹ V/m² where it is small.", "Where the asymmetry is near 1, Vzz's sign and axis say little.", "The remaining notes are on the crystal's structure and ground state.", "Another structure of this formula, one from Alexandria in space group Pnma, lies 39 meV per atom below the crystal."]}, "run_times": {"this_property": ["r²SCAN single point with electric field gradients, 2 runs (6 atoms): 10 s (2,000 k-points) and 19 s (16×16×16 k-mesh) on 16 vCPUs (Intel Xeon).", "r²SCAN single point (6 atoms, 10×10×10 k-mesh): 13 s on 4 vCPUs (Intel Xeon).", "Together these used 8.6 vCPU-minutes."]}}